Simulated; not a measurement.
{"formula": "Ca2Al2O5", "space_group": "Fmmm", "property": "orbital make-up of the electronic states", "method": {"name": "r²SCAN, with Löwdin's projections of the states", "program": "our DFT code", "known_error": "In our tests on 61 crystals, our DFT code and VASP agreed within 0.05 eV on a centre and 1 point on a share nine times in ten, but another choice of orbitals often changes a share by 10 to 60% of itself, and typically moves a centre by 0.1 eV, or by 0.3 for an early metal's d and 0.7 for a metal's p."}, "notes": ["Our DFT code projects the states on free atoms' orbitals, made orthogonal by Löwdin's method, and our own script averages over energy, so counts and shares are approximate.", "A shell's centre is the mean energy of the middle 80% of its filled states, over all its element's atoms, and its marks are the means around their 10% and 90% points. Its count includes its share of the bonds, so a formally empty shell has one too.", "What a shell has below the lowest energy that is counted, as in the 2s bands of N, O and F, is left out, so its count can be short.", "Energies are from the valence-band top, and states are counted down to −12 eV. A shell may have gaps between its marks, so its centre is a mean and needn't be a level. Weight in a distant band can pull a mark far out, and the centre too.", "The shares of the highest filled and the lowest empty state are means over any states that are degenerate with them. Those within 0.3 eV can differ, since a flatter band nearby can outweigh that state.", "The empty d shell of Ca is projected on for the shares, and not for the counts.", "The d shell of Ca is wide enough to take in part of the neighbours' states, so its weight in the filled states can be too high.", "The remaining notes are on the crystal's structure and ground state.", "The crystal lies 28 meV per atom above another structure of this formula, a measured one (COD 9002389) in space group Ima2.", "The gap in r²SCAN is typically 20 to 30% too narrow, by our tests."], "caution": "Some of these results are doubtful; see the notes after them.", "values": {"filled_shells": {"Al 3p": {"electrons_per_atom": 0.7, "centre_eV": -3.85, "lower_mark_eV": -5.1, "upper_mark_eV": -2.1}, "O 2p": {"electrons_per_atom": 5.3, "centre_eV": -2.51, "lower_mark_eV": -4.8, "upper_mark_eV": -0.9}}, "shares_within_0.3_eV_of_the_valence_band_top_percent": {"O 2p": 94, "Ca 3d": 5, "the rest": 1}, "shares_within_0.3_eV_of_the_conduction_band_bottom_percent": {"Ca 3d": 10, "Al 3p": 6, "O 2p": 6, "the rest": 79}, "shares_of_the_highest_filled_state_percent": {"O 2p": 95, "Ca 3d": 4, "the rest": 1}, "shares_of_the_lowest_empty_state_percent": {"Ca 3d": 9, "Al 3p": 4, "O 2p": 3, "the rest": 84}}, "structure": {"cell": {"a": 7.439, "b": 7.616, "c": 14.447}, "sites": [["Ca", "16m", 0, 0.227, 0.1437], ["Al", "8d", 0.25, 0, 0.25], ["Al", "8g", 0.3232, 0, 0], ["O", "8f", 0.25, 0.25, 0.25], ["O", "8h", 0, 0.3356, 0], ["O", "8i", 0, 0, 0.2619], ["O", "16n", 0.2185, 0, 0.1082]], "relaxed_in": "r²SCAN", "starting_structure": "a calculated one from the Alexandria database"}, "ground_state": {"method": "r²SCAN", "program": "our DFT code", "energy_above_hull_meV_per_atom": 28, "magnetic_order": "none"}, "notes_on_the_results": {"notes": ["The rest of the states lies in shells that aren't named, such as most elements' outer s, or in no orbital, as between the atoms. At the conduction-band bottom it is so large that the named shells are a poor description. Most metals' empty p shells aren't projected on, so their neighbours' counts and shares take in part of that weight."]}, "run_times": {"this_property": ["Our DFT code, r²SCAN single point with density of states, 2 runs (18 atoms, 5×5×5 k-mesh, 11×11×11 k-mesh for the density of states): 16 to 21 s each on 16 vCPUs (AMD EPYC).", "Of these, the runs added for the analysis of the shells (methods run: r²SCAN) used 5.6 vCPU-minutes.", "Of these, the runs added for the analysis of the band edges (methods run: r²SCAN) used 4.3 vCPU-minutes.", "A calculation may also rest on runs that weren't added for it."]}}